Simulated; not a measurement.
{"formula": "La2ZnAl", "space_group": "Pmm2", "property": "optical response and colour of a metal", "method": {"name": "r²SCAN", "program": "dft", "known_error": "In our tests on 21 metals, its reflectance near 633 nm missed the measured one by 4 percentage points in the median, but by 19 to 28 in copper, TiN and AuAl₂, and in an earlier test by 38 in VN."}, "notes": ["The spectrum is that of independent particles, without local fields or spin–orbit coupling. The free electrons' damping isn't calculated, but taken as 0.1 eV. The transitions between bands are smeared by 0.1 eV, and their lifetimes, which would smooth peaks and dips, are left out.", "A reflectance is a flat surface's at normal incidence, and the colour is that of its mirror reflection in daylight. They and ε are means over polarisations. The film is free-standing and has that mean ε, and the sunlight is AM1.5G. The sphere is far smaller than the wavelength, and a value for a range is a mean over photon energy.", "r²SCAN misplaces the f levels of La, so the transitions from or to them are unreliable.", "The lowest plasmon is taken as the first energy at which ε₁ rises through zero with an ε₂ under 2, or under 5 if that zero is sharp. The strongest peak of energy loss can lie far higher. Over 8 eV ε₁ often grazes zero, so the plasmon can be many eV wide, and another zero could have counted. Its energy hasn't been tested against measurement."], "caution": "The crystal's structure or ground state is in some doubt; see the notes after the results.", "structure": {"cell": {"a": 3.815, "b": 5.008, "c": 5.471}, "sites": [["La", "1a", 0, 0, 0], ["La", "1b", 0, 0.5, 0.3863], ["Zn", "1c", 0.5, 0, 0.535], ["Al", "1d", 0.5, 0.5, 0.8613]], "relaxed_in": "r²SCAN", "starting_structure": "a calculated one from the Alexandria database"}, "values": {"unscreened_plasma_energy_of_free_electrons_eV": 2.79, "least_unscreened_plasma_energy_over_polarisations_eV": 2.14, "polarisation_of_plasmon_and_onset": "along a", "lowest_plasmon_eV": 12.15, "interband_onset_eV": null, "reflectance_percent": {"450 nm": 62, "550 nm": 61, "633 nm": 62, "650 nm": 63}, "permittivity_at_633_nm": {"ε1": -6.0, "ε2": 25}, "interband_ε2": {"0.5 eV": 57, "0.75 eV": 38, "1 eV": 37, "1.25 eV": 42, "1.5 eV": 37, "2 eV": 24, "3 eV": 13, "5 eV": 5.7}, "plasmonic_quality_−ε1/ε2_at_633_nm": 0.24, "colour_CIELAB": {"L*": 83, "a*": 0, "b*": 0, "C*": 0}, "sunlight_absorbed_by_an_opaque_piece_percent": 38, "daylight_through_a_10_nm_film_percent": 19, "width_of_hyperbolic_range_eV": 0.0, "absorption_of_a_small_sphere_in_water_um2_per_um3": {"400 to 700 nm": 14, "700 to 1350 nm": 3.7}, "mean_interband_ε2_from_800_to_2500_nm": 41}, "ground_state": {"method": "r²SCAN", "program": "dft", "energy_above_hull_meV_per_atom": 37, "magnetic_order": "none"}, "notes_on_the_results": {"notes": ["The free electrons' plasma energy is 2.79 eV (3.6 along a, 2.1 along b and 2.4 along c). The plasmon is given for light polarised along a, where the crystal conducts best. That polarisation's ε₁ first rises through zero at 0.85 eV, but with an ε₂ of 28 that is too damped to count as a plasmon. The lowest zero that is sharp, or has little loss, is the plasmon at 12.15 eV.", "Up to 8 eV, the mean ε₂ of the transitions between bands has a local peak of 43 at 1.2 eV. For light polarised along a, the ε₂ of the transitions between bands is already over 1 at 0.3 eV, the lowest energy that is looked at, so no onset is given. A clear window, in which it stays under 1 just above the plasmon, is looked for only where the plasmon lies under 5 eV.", "At 633 nm, depending on the polarisation, it reflects 63% along a, 65% along b and 58% along c, a contrast of 8 points by the unrounded values.", "The absorption of a small sphere of it in water has no strong, clear peak between 0.5 and 5 eV, but rises to 86 μm² per μm³ by 5 eV. The sphere's plasmon needs ε₁ near −3.5 and a small ε₂.", "From 0.3 eV, the lowest energy that is looked at, to 0.84 eV, ε₁ is negative for one polarisation and positive for another, and that is the widest of several such stretches. But to count as hyperbolic it has to be larger in size than ε₂ in both, and no such range is 0.05 eV wide. Within that stretch it comes nearest at 0.51 eV, where ε is −44 + 65i along a, 19 + 69i along b and 35 + 52i along c.", "The remaining notes are on the crystal's structure and ground state.", "The crystal's relaxation moved far from the starting structure."]}, "run_times": {"this_property": ["r²SCAN single point with independent-particle optics (4 atoms, 588 k-points, 294-point k-mesh for the optics, 73 bands, k·p interpolation between the k-points): 80 s on 4 vCPUs (Intel Xeon)."]}}